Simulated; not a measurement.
{"formula": "PdPt3Si2", "space_group": "Pmc2_1", "property": "orbital make-up of the electronic states", "method": {"name": "r²SCAN, with Löwdin's projections of the states", "program": "our DFT code", "known_error": "In our tests on 61 crystals, our DFT code and VASP agreed within 0.05 eV on a centre and 1 point on a share nine times in ten, but another choice of orbitals often changes a share by 10 to 60% of itself, and typically moves a centre by 0.1 eV, or by 0.3 for an early metal's d and 0.7 for a metal's p."}, "notes": ["Our DFT code projects the states on free atoms' orbitals, made orthogonal by Löwdin's method, and our own script averages over energy, so counts and shares are approximate.", "A shell's centre is the mean energy of the middle 80% of its filled states, over all its element's atoms, and its marks are the means around their 10% and 90% points. Its count includes its share of the bonds, so a formally empty shell has one too.", "Energies are from the Fermi level, and states are counted down to −12 eV, or −17 for Si 3p. A shell may have gaps between its marks, so its centre is a mean and needn't be a level. Weight in a distant band can pull a mark far out, and the centre too.", "Densities of states are of both spins, and are converged to about 5%, except beside narrow peaks and in dips. Those at the Fermi level are averaged over about 0.1 eV, so beside a steep edge they take in its tail.", "The rest of the states lies in shells that aren't named, such as most elements' outer s, or in no orbital, as between the atoms. Most metals' empty p shells aren't projected on, so their neighbours' counts and shares take in part of that weight.", "These states are calculated without spin–orbit coupling, which would split Pt 5d."], "structure": {"cell": {"a": 3.735, "b": 7.297, "c": 6.416}, "sites": [["Pd", "2a", 0, 0.0885, 0], ["Pt", "2a", 0, 0.3308, 0.3989], ["Pt", "2b", 0.5, 0.1721, 0.6702], ["Pt", "2b", 0.5, 0.3921, 0.0599], ["Si", "2a", 0, 0.3666, 0.7836], ["Si", "2b", 0.5, 0.1311, 0.2915]], "relaxed_in": "r²SCAN", "starting_structure": "a calculated one from the Alexandria database"}, "values": {"filled_shells": {"Pd 4d": {"electrons_per_atom": 9.3, "centre_eV": -3.42, "lower_mark_eV": -5.9, "upper_mark_eV": -1.6}, "Pt 5d": {"electrons_per_atom": 9.0, "centre_eV": -4.25, "lower_mark_eV": -6.8, "upper_mark_eV": -1.8}, "Si 3p": {"electrons_per_atom": 2.8, "centre_eV": -5.31, "lower_mark_eV": -7.8, "upper_mark_eV": -1.3}}, "states_at_the_fermi_level_per_eV_per_atom": 0.16, "mean_states_per_eV_per_atom_in_ranges_from_the_fermi_level": {"−1.5 to 0 eV": 0.4, "−0.3 to 0 eV": 0.17, "0 to 0.3 eV": 0.12, "0 to 1.5 eV": 0.29}, "shares_at_the_fermi_level_percent": {"Si 3p": 37, "Pt 5d": 31, "Pd 4d": 11, "the rest": 21}, "states_at_the_fermi_level_per_eV_per_atom_of_its_element": {"Pd 4d": 0.1, "Pt 5d": 0.1, "Si 3p": 0.18}}, "ground_state": {"method": "r²SCAN", "program": "our DFT code", "energy_above_hull_meV_per_atom": 54, "magnetic_order": "none"}, "notes_on_the_results": {"notes": ["Within 1.5 eV of the Fermi level the density of states, per eV and atom and averaged over about 0.1 eV, is highest (0.79) at −1.45 eV. Within 1.5 eV of the Fermi level it is lowest (0.085) at +0.30 eV."]}, "run_times": {"this_property": ["Our DFT code, r²SCAN single point with density of states (12 atoms, 300 k-points, 1,620-point k-mesh for the density of states): 58 s on 16 vCPUs (AMD EPYC)."]}}